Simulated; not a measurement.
{"formula": "C7H7Cl5Ru", "space_group": "P-1", "property": "refractive index and optical absorption", "method": {"name": "r²SCAN+rVV10 by independent particles, moved to HSE06's gap, without excitons, local fields, phonons or spin–orbit coupling", "program": "dft", "known_error": "In our tests on three crystals of molecules or rare-gas atoms the refractive index was 6 to 9% too high, partly because their relaxed cells are denser than the measured ones."}, "notes": ["If this gap lies between the filled and the empty d levels of Ru, excitations within that shell can absorb light far below it.", "The onsets rest on HSE06's gap, which is too narrow in such crystals, and leave out excitons, which lower a real edge and so take back much of that error, or reverse it. In our two tests, that gap lay 0.3 and 0.4 eV above the measured edge of absorption.", "The remaining notes are on the crystal's structure and ground state.", "In a crystal of molecules, the gap in r²SCAN+rVV10 was typically 35 to 45% narrower than by G₀W₀ in our tests."], "structure": {"cell": {"a": 7.935, "b": 8.098, "c": 9.611, "alpha": 68.92, "beta": 69.46, "gamma": 86.28}, "sites": [["Ru", "2i", 0.1103, 0.4467, 0.3168], ["C", "2i", 0.199, 0.3621, 0.1154], ["C", "2i", 0.219, 0.2235, 0.2479], ["C", "2i", 0.2762, 0.5359, 0.0678], ["C", "2i", 0.2776, 0.0811, 0.775], ["C", "2i", 0.3176, 0.2601, 0.3333], ["C", "2i", 0.3717, 0.5695, 0.1559], ["C", "2i", 0.3964, 0.4313, 0.2875], ["H", "2i", 0.1134, 0.3401, 0.0564], ["H", "2i", 0.1505, 0.0939, 0.2905], ["H", "2i", 0.1872, 0.1856, 0.7498], ["H", "2i", 0.2511, 0.6431, 0.9723], ["H", "2i", 0.3209, 0.1574, 0.4416], ["H", "2i", 0.4162, 0.7047, 0.129], ["H", "2i", 0.4611, 0.4596, 0.3593], ["Cl", "2i", 0.0562, 0.707, 0.398], ["Cl", "2i", 0.1784, 0.5123, 0.7129], ["Cl", "2i", 0.226, 0.9017, 0.7286], ["Cl", "2i", 0.2456, 0.0099, 0.9811], ["Cl", "2i", 0.4985, 0.8293, 0.3435]], "relaxed_in": "r²SCAN+rVV10", "starting_structure": "a measured one from the Crystallography Open Database"}, "values": {"refractive_index_at_long_wavelengths": 1.85, "electronic_permittivity": 3.41, "refractive_index_at_589_nm": 1.89, "refractive_index_at_589_nm_by_polarisation": {"at 45° from b": 1.83, "at 42° from a": 1.88, "at 53° from a": 1.96}, "birefringence_at_long_wavelengths": 0.111, "birefringence_at_589_nm": 0.131, "abbe_number": 26, "onset_of_direct_absorption_at_1_per_μm_eV": 3.74, "onset_above_band_gap_eV": 0.17, "onset_of_direct_absorption_at_10_per_μm_eV": 3.8, "direct_absorption_at_589_nm_per_μm": 0, "efficiency_of_an_ideal_solar_cell_0.5_μm_thick_by_direct_absorption_percent": 0.6}, "ground_state": {"method": "r²SCAN+rVV10", "program": "dft", "energy_above_hull_meV_per_atom": 158, "magnetic_order": "none"}, "notes_on_the_results": {"notes": ["Every transition is moved up by 1.21 eV, which makes the least direct gap 3.58 eV, as in HSE06. That is also its band gap, to within 0.02 eV.", "The transition across r²SCAN+rVV10's least direct gap, at Γ, is forbidden or nearly so: its Kane energy 2|p|²/m is under 0.01 eV. The first transition at that point whose mean Kane energy is 1 eV or more lies 2.58 eV higher.", "Some polarisation reaches 1 per μm at 3.64 eV, and at 3.97 eV all of them do, a spread of 0.33 eV. The first polarisation lies at 31° from a and the last at 7° from b, 63° apart. In between, the strongest absorption falls back to 1.5 per μm, at 3.72 eV.", "Up to 11 eV, the mean ε₂, smoothed by 0.1 eV, has 6 peaks, of which the lowest in energy and the most prominent are 0.44 at 3.8 eV, 2.9 at 6.6 eV, 3.6 at 7.7 eV and 3.2 at 9.2 eV."]}, "run_times": {"this_property": ["HSE06 single point with band energies (40 atoms, 3×3×3 k-mesh, bands at 7 k-points): 29 s on 32 vCPUs (AMD EPYC).", "r²SCAN+rVV10 single point with independent-particle optics (40 atoms, 36 k-points, 213 bands, k·p interpolation between the k-points): 36 s on 16 vCPUs (Intel Xeon).", "r²SCAN+rVV10 single point with independent-particle optics (40 atoms, 36 k-points, 1 k-point for the optics, 66 empty bands): 31 s on 16 vCPUs (Intel Xeon).", "Together these used 33 vCPU-minutes."]}}